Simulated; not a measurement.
{"formula": "CoMoTeO6", "space_group": "P2_12_12", "property": "band gap and magnetic moments under pressure", "method": {"name": "r²SCAN+U+rVV10 (U = 2.3 eV on Co and 2.7 eV on Mo), from cells of slightly less and more volume with the shape and atoms relaxed, at 0 K", "program": "dft", "known_error": "In our tests of r²SCAN on nine mostly stiff crystals without moments, the gap's dE/d ln V was on average 1.0 eV from the measured one and its dE/dP 7 meV per GPa, though a soft crystal's error per GPa can be many times that, and those tests say nothing of a magnet's slopes."}, "notes": ["Its molecules, chains or layers are only weakly bound to one another, so the modulus, and any slope per GPa, is rough.", "The slopes leave out spin–orbit coupling, which can change them.", "The remaining notes are on the crystal's structure and ground state.", "In our tests on oxides, the gap in r²SCAN with a U missed measured ones by 0.5 eV on average, and was about as often too wide as too narrow.", "r²SCAN+U+rVV10 can choose the wrong magnetic order, or give one to a crystal that really has none."], "structure": {"cell": {"a": 5.058, "b": 5.218, "c": 8.758}, "sites": [["Co", "2a", 0, 0, 0.0232], ["Mo", "2b", 0, 0.5, 0.6912], ["Te", "2b", 0, 0.5, 0.25], ["O", "4c", 0.1574, 0.7108, 0.5722], ["O", "4c", 0.2194, 0.3181, 0.1098], ["O", "4c", 0.2451, 0.8143, 0.2033]], "relaxed_in": "r²SCAN+U+rVV10 (U = 2.3 eV on Co and 2.7 eV on Mo)", "starting_structure": "a measured one from the Crystallography Open Database"}, "values": {"gap_slope_with_pressure_meV_per_GPa": -43.9, "gap_slope_with_log_volume_eV": 2.82, "least_direct_gap_slope_with_log_volume_eV": 3.0, "log_moment_slope_with_log_volume": 0.03, "hydrostatic_bulk_modulus_GPa": 64.3}, "ground_state": {"method": "r²SCAN+U+rVV10", "program": "dft", "energy_above_hull_meV_per_atom": 12, "band_gap_eV": 2.72, "band_gap_with_spin_orbit_eV": 2.7, "magnetic_order": "antiferromagnetic"}, "notes_on_the_results": {"notes": ["With 2% less and more volume (steps of 0.02 in ln V), and the shape and atoms relaxed, in the same magnetic order, the pressure changes by +1.41 and −1.17 GPa, which is a bulk modulus of 64.3 GPa. Each 1% of volume changes a by 0.12%, b by 0.27% and c by 0.62%.", "The r²SCAN+U+rVV10 gap changes by −59 meV when squeezed and by +54 meV when stretched, so dE/d ln V is 2.82 eV and dE/dP is −43.9 meV per GPa.", "The least direct gap changes by −63 meV when squeezed and by +57 meV when stretched, so its dE/d ln V is 3.00 eV and its dE/dP is −46.6 meV per GPa.", "The integral of the spin density's size, which is 0.33 μB per atom, changes by −0.07% when squeezed and by +0.07% when stretched, so d ln m/d ln V is 0.03."]}, "run_times": {"this_property": ["r²SCAN+U+rVV10 relaxation in a fixed cell, 8 runs (18 atoms, 150 k-points, spin-polarised): from 41 s (2 steps) to 1.9 min (6 steps) on 16 vCPUs (AMD EPYC), summing to 11 min.", "r²SCAN+U+rVV10 single point with band energies, 3 runs (18 atoms, 150 k-points, spin-polarised): from 33 s (bands at 47 k-points) to 42 s (bands at 69 k-points) on 16 vCPUs (AMD EPYC), summing to 1.9 min.", "Together these used 3.4 vCPU-hours."]}}